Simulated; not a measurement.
{"formula": "Mn7SiO12", "space_group": "I4_1/acd", "property": "relaxed structure and ground state", "method": {"name": "LAK", "program": "VASP 6.6.1", "in_general": "The crystal is relaxed with density functional theory in VASP, a plane-wave PAW code, using LAK, a meta-GGA functional, with spin. DFT starts from a learned potential's guess (PET-MAD or PET-OMat) where that lies near the starting structure, and from the starting structure too where the guess goes far. A few collinear magnetic orders are tried wherever a moment survives, and the relaxation keeps the starting symmetry unless such an order lowers it. All this is at 0 K, for perfectly ordered crystals, without zero-point energy, spin–orbit coupling, a Hubbard U or long-range dispersion forces. VASP gives the energies, forces and stresses, and our own optimiser moves the atoms and the cell, with the stress corrected for the finite cutoff."}, "structure": {"origin_choice": 2, "cell": {"a": 9.522, "c": 18.853}, "sites": [["Mn", "8b", 0, 0.25, 0.125], ["Mn", "16c", 0, 0, 0], ["Mn", "16e", 0.0347, 0, 0.25], ["Mn", "16f", 0.2323, 0.4823, 0.125], ["Si", "8a", 0, 0.25, 0.375], ["O", "32g", 0.0781, 0.1354, 0.9248], ["O", "32g", 0.1035, 0.1026, 0.6947], ["O", "32g", 0.1447, 0.0727, 0.0567]], "relaxed_in": "LAK", "starting_structure": "a measured one from the Crystallography Open Database", "before_relaxation": {"space_group": "I4_1/acd", "origin_choice": 2, "cell": {"a": 9.427, "c": 18.695}, "sites": [["Mn", "8b", 0, 0.25, 0.125], ["Mn", "16c", 0, 0, 0], ["Mn", "16e", 0.0337, 0, 0.25], ["Mn", "16f", 0.2326, 0.4826, 0.125], ["Si", "8a", 0, 0.25, 0.375], ["O", "32g", 0.078, 0.134, 0.9254], ["O", "32g", 0.105, 0.1003, 0.6961], ["O", "32g", 0.1452, 0.0734, 0.0568]]}}, "values": {"volume_Å3_per_atom": 10.68, "density_g_per_cm3": 4.7, "formation_energy_eV_per_atom": -2.317, "band_gap_eV": 0.42, "least_direct_gap_eV": 0.42, "magnetic_order": "ferromagnetic", "net_spin_moment_μB_per_formula_unit": 29.0, "largest_atomic_spin_moment_μB": 4.16}, "measured": ["Measured at an unlisted temperature: a = 9.427 Å and c = 18.695 Å (Miletich et al., Physics and Chemistry of Minerals, 1998; COD 9006542). The relaxed volume is 2.9% larger. In the measured cell, the relaxed fractional coordinates put every atom within 0.04 Å of its measured place."], "notes_on_the_results": {"notes": ["Relaxed Mn₇SiO₁₂: space group I4_1/acd, 80 atoms in the primitive cell, 10.68 Å³ per atom, 4.70 g/cm³", "Neighbours: Mn1 has 8 O (4 at 2.16 and 4 at 2.53 Å). Mn2 has 6 O (2 at 1.88, 2 at 2.06 and 2 at 2.24 Å) [MnO₆ octahedron, uneven bonds, angles 81 to 99°]. Mn3 and Mn4 have 6 O (4 at 1.94 to 2.00 and 2 at 2.27 to 2.29 Å). Si has 4 O at 1.62 Å [SiO₄ tetrahedron]. O1 has 1 Si at 1.62 Å and 3 Mn (1 at 2.06, 1 at 2.27 and 1 at 2.29 Å). O2 has 4 Mn at 1.94 to 2.24 Å. O3 has 4 Mn (3 at 1.88 to 2.00 and 1 at 2.53 Å). The shortest Mn–Mn distance is 3.13 Å and Mn–Si 3.35 Å.", "Formation energy: −2.317 eV per atom, from antiferromagnetic δ-Mn (space group Im-3m, not its usual form), Si (space group Fd-3m) and O₂ molecules.", "Magnetism: undecided, since a doubled cell would be over our limit of 80 atoms, and so no order that alternates from cell to cell was tried. The results here are for the lowest order that was found without doubling the cell, which is ferromagnetic, with a net moment of 29.00 μB per formula unit (μ₀M = 1.582 T). The moments within atomic spheres, whose radii are about 0.4 of each atom's shortest bond and so grow with it, are Mn1 4.16, Mn2 3.33, Mn3 3.45, Mn4 3.43, O1 0.11, O2 0.05 μB.", "This is the lowest state found from nine collinear starts. On the structure relaxed from parallel spins, rougher runs with fewer k-points give the states these energies in meV per Mn, by the share of pairs that are opposed: parallel, 0; all of Mn1–Mn4 at 3.13 Å, none of Mn2–Mn3 at 3.14 Å and none of Mn2–Mn4 at 3.48 Å, +16.9; none of Mn1–Mn4 at 3.13 Å, all of Mn2–Mn3 at 3.14 Å and all of Mn2–Mn4 at 3.48 Å, +21. With each relaxed and with the full k-points, the best other state lies 13.3 meV per Mn higher. The list leaves out further states, from +22 up. In the list, the state at +16.9 is a metal.", "Band gap (LAK): 0.42 eV, direct, at a point near k = (0.45, 0.45, 0). Both edges belong to the majority spin. Here k is in the reciprocal axes of the conventional cell."]}, "run_times": {"this_calculation": ["The learned potential PET-OMat, first guess at the structure, which DFT may not use (80 atoms): 14 s on 4 vCPUs (AMD EPYC).", "VASP, LAK single point, 11 runs (80 atoms, spin-polarised): from 33 min (9 k-points, light settings) to 1.9 h (32 k-points) on 16 vCPUs, summing to 11 h.", "VASP, LAK single point, 2 runs (80 atoms, spin-polarised): 81 min (75 k-points) and 1.8 h (4×4×4 k-mesh) on 32 vCPUs (AMD EPYC).", "The learned potential PET-OMat, finite-difference Hessian to precondition DFT's relaxation, 2 runs (80 atoms): 15 to 16 s each on 4 vCPUs (AMD EPYC).", "VASP, LAK relaxation, 2 runs (80 atoms, spin-polarised): 2.6 h (32 k-points, 4 steps) and 3.2 h (16 k-points, 5 steps) on 32 vCPUs (AMD EPYC).", "VASP, LAK single point with band energies (80 atoms, 32 k-points, bands at 72 k-points, spin-polarised): 5.9 h on 32 vCPUs (AMD EPYC).", "Together these used 649 vCPU-hours."]}}